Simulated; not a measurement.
{"formula": "Ca3V2O8", "space_group": "C2/m", "property": "surface energy and band edges", "of": {"face": "(2 0 1)", "termination": "O, with 2 O at 0.41 Å beneath it as cut"}, "method": {"name": "r²SCAN on a slab, with HSE06 for the band edges that are marked so", "program": "dft", "known_error": "In our tests on ten faces, ionisation energies were on average 0.4 eV off in HSE06 and 0.8 in r²SCAN, and up to 1.1 and 1.7 too low (MgO), and seven faces' affinities 0.3 and 0.4 eV off on average, and up to 0.9 and 1.2; the surface energy is untested."}, "notes": ["The band edges are the crystal's own, and leave out the face's states in the gap.", "The cut breaks 14.7 Ca–O (2.24 to 2.53 Å) bonds per nm², for the two new faces together.", "The slab is bare and stoichiometric. A learned potential (PET-OMat) chose its cut and starting positions, from which r²SCAN relaxed it, with its middle held. A reconstruction may have been missed.", "The remaining notes are on the crystal's structure and ground state.", "In our tests on thirteen oxides of pentavalent V, the gap in r²SCAN was from 13% narrower than the measured one to 30% wider, and more often wider."], "caution": "Some of these results are doubtful; see the notes after them.", "values": {"surface_energy_J_per_m2": 0.7, "ionisation_energy_eV": 7.24, "electron_affinity_eV": 3.36, "ionisation_energy_hse06_eV": 7.97, "electron_affinity_hse06_eV": 2.88, "gap_at_face_eV": 3.66, "filled_surface_states_above_valence_top_eV": 0.22, "tensile_surface_stress_averaged_over_directions_N_per_m": 0.8, "outer_atoms_move_out_from_slab_middle_A": {"O": 0.22}}, "structure": {"cell": {"a": 9.819, "b": 5.498, "c": 6.838, "beta": 114.37}, "sites": [["Ca", "2a", 0, 0, 0], ["Ca", "4i", 0.1763, 0, 0.5851], ["V", "4i", 0.3943, 0, 0.2079], ["O", "4i", 0.2577, 0, 0.3055], ["O", "4i", 0.3177, 0, 0.9387], ["O", "8j", -0.0013, 0.2407, 0.2947]], "relaxed_in": "r²SCAN", "starting_structure": "a calculated one from the Materials Project", "slab": {"atoms": 78, "thickness_A": 18.5, "surface_cell": {"a": 5.5, "b": 10.3, "gamma": 74.5}}}, "ground_state": {"method": "r²SCAN", "program": "dft", "energy_above_hull_meV_per_atom": 0, "magnetic_order": "none"}, "notes_on_the_results": {"notes": ["Relaxed in the learned potential, the crystal itself gains a little by distorting, which may have lowered this surface energy by up to 0.03 J/m²."]}, "run_times": {"this_property": ["The learned potential PET-OMat, first guess at the structure, which DFT may not use (13 atoms): 13 s on 4 vCPUs (AMD EPYC).", "The learned potential PET-OMat, screening and relaxations of candidate slabs, 3 runs (at most 128 atoms): from 86 s (1 face) to 11 min (12 faces) on 16 vCPUs, summing to 18 min.", "r²SCAN relaxation in a fixed cell, 6 runs (cell with vacuum): from 31 s (26 atoms, 9 k-points, 5 steps) to 16 min (78 atoms, 6 k-points, 18 steps) on 16 vCPUs, summing to 23 min.", "r²SCAN single point, 7 runs: from 12 s (39 atoms, 16 k-points, cell with vacuum) to 75 s (78 atoms, 8 k-points, cell with vacuum) on 16 vCPUs, summing to 3.0 min.", "r²SCAN single point, 5 runs: from 5 s (13 atoms, 4×4×4 k-mesh) to 16 s (26 atoms, 16 k-points, cell with vacuum) on 4 vCPUs (AMD EPYC), summing to 45 s.", "r²SCAN single point with band energies, 2 runs (cell with vacuum): 27 s (39 atoms, 16 k-points, bands at 24 k-points) and 2.0 min (78 atoms, 8 k-points, bands at 18 k-points) on 16 vCPUs (AMD EPYC).", "r²SCAN single point with band energies, 2 runs (13 atoms, bands at 1 k-point): 4 s (30 k-points) and 4 s (45 k-points) on 4 vCPUs (AMD EPYC).", "HSE06 single point with band energies (13 atoms, 30 k-points, bands at 5 k-points): 49 s on 16 vCPUs (AMD EPYC).", "HSE06 single point, 2 runs (9 k-points, cell with vacuum): 2.1 min (26 atoms) and 38 min (52 atoms) on 16 vCPUs.", "Together these used 24 vCPU-hours.", "These runs were for 4 cuts of its faces together."]}}